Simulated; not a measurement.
{"formula": "Zr2Pt2GaSb", "space_group": "I-42d", "property": "refractive index and optical absorption", "method": {"name": "r²SCAN by independent particles, moved to HSE06's gap, without excitons, local fields, phonons or spin–orbit coupling", "program": "dft", "known_error": "In our tests on 54 crystals with direct gaps over 1.2 eV, it missed the refractive index measured below the gap by 3% on average, while Abbe numbers were about a quarter too high, and absorption near the edge was often only half the measured."}, "notes": ["If p, d or f levels of Pt and Sb form a band edge, spin–orbit coupling mixes them, which can brighten a weak or forbidden transition, though not one that parity forbids, and can shrink the spread between polarisations.", "The onsets share the error of HSE06's gap. In our tests on nine compounds of Pd, Pt or Ir without moments, none an oxide, fluoride or chloride, HSE06 missed the measured gap by 0.3 eV on average, either way.", "The remaining notes are on the crystal's structure and ground state.", "In an intermetallic compound, boride, carbide or silicide of a transition metal, the gap in r²SCAN can be too wide as well as too narrow.", "With spin–orbit coupling a gap in r²SCAN is usually too narrow, so it needn't be nearer the real one than the gap without."], "caution": "Some of these results are doubtful; see the notes after them.", "values": {"refractive_index_at_long_wavelengths": 3.95, "electronic_permittivity": 15.6, "refractive_index_at_589_nm": 5.21, "refractive_index_at_589_nm_by_polarisation": {"across c": 5.17, "along c": 5.29}, "birefringence_at_long_wavelengths": 0.007, "birefringence_at_589_nm": 0.126, "abbe_number": null, "onset_of_direct_absorption_at_1_per_μm_eV": 1.66, "onset_above_band_gap_eV": 0.25, "onset_of_direct_absorption_at_10_per_μm_eV": 2.14, "direct_absorption_at_589_nm_per_μm": 8.6, "efficiency_of_an_ideal_solar_cell_0.5_μm_thick_by_direct_absorption_percent": 24.1}, "structure": {"cell": {"a": 6.292, "c": 12.567}, "sites": [["Zr", "8c", 0, 0, 0.2446], ["Pt", "8d", 0.2443, 0.25, 0.125], ["Ga", "4a", 0, 0, 0], ["Sb", "4b", 0, 0, 0.5]], "relaxed_in": "r²SCAN", "starting_structure": "a calculated one from the Open Quantum Materials Database"}, "ground_state": {"method": "r²SCAN", "program": "dft", "energy_above_hull_meV_per_atom": 0, "magnetic_order": "none"}, "notes_on_the_results": {"notes": ["Every transition is moved up by 0.20 eV, which makes the least direct gap 1.41 eV, as in HSE06. That is also its band gap.", "The transition across r²SCAN's least direct gap, at Γ, is forbidden or nearly so: its Kane energy 2|p|²/m is under 0.01 eV. The first transition at that point whose mean Kane energy is 1 eV or more lies 0.89 eV higher.", "Some polarisation reaches 1 per μm at 1.63 eV, and at 1.72 eV all of them do, a spread of 0.09 eV. By axis, it is first reached at 1.72 eV across c and 1.63 eV along c.", "Up to 8 eV, the mean ε₂, smoothed, has peaks of 30 at 3.0 eV and 12 at 6.3 eV.", "Light of 589 nm lies above the direct gap, so the index there is the real part of a complex one, which we haven't tested and which can change fast with the wavelength. The mean index rises by 0.6879 from 656 to 486 nm, for an Abbe number of 6.1, which doesn't count, since the crystal absorbs at or near those wavelengths.", "Sunlight (AM1.5G) offers 32.6 mA/cm² above the band gap of 1.41 eV, of which a film 500 nm thick on a mirror, with no reflection at its front, absorbs 23.8. With only the radiative loss of a perfect absorber with that gap, a film's efficiency would be 24.1%.", "Spin–orbit coupling, which is left out, narrows the least direct gap by 0.13 eV, and may move the onsets by as much."]}, "run_times": {"this_property": ["HSE06 single point with band energies (12 atoms, 75 k-points, bands at 5 k-points): 66 s on 16 vCPUs (AMD EPYC).", "r²SCAN single point with independent-particle optics, 2 runs (12 atoms, 75 k-points): 25 s (1 k-point for the optics, 58 empty bands) and 4.0 min (88 empty bands) on 4 vCPUs (AMD EPYC).", "Together these used 35 vCPU-minutes."]}}